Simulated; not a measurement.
{"material": "amorphous SiO₂/largely crystalline HfO₂ with an oxide layer of Tc, at 10.9×10¹⁴ cations/cm²", "family": "thinner and thicker dipole layers between amorphous silica and largely crystalline hafnia", "design": {"dopant": "Tc", "codopant": null, "share": 50, "cations": 12}, "added_cations_1e14_per_cm2": {"Tc": 10.88}, "method": "Learned potentials made this structure. NEP89 quenched the two films, and PET-MAD relaxed them, and then, with every mass set to 25 u, melted the middle of the stack at 5000 K, held it at 3200 K for 4.5 ps, cooled it to 1400 K in 9 ps and then to 100 K, and relaxed it. r²SCAN at 500 eV (PAW, Γ point, dipole correction) then relaxed it for up to 12 steps, towards 0.12 eV/Å. Atoms tagged 0 stayed where the potentials put them, and those tagged 2 moved as one body. The undoped stacks' and crystalline oxides' values were calculated beforehand in the DFT code, with the same PAW files. A threshold shift is the vacuum step of a blank, which is the same stack with a layer of HfO₂, less this stack's. In trials with Tc alone, at eight cations a cell, no chain of bonds joined the silica to the hafnia in 8 of 11 cells. The shift of such a cell is that of two separate faces with the oxide between them, and not of a bonded gate stack. The blank's layer has as many cations as this one. What HSE06 adds to the blank is taken from a blank with eight. No cell was tested for whether bonds still join the silica to the hafnia.", "check_against_measurements": "At this dose the method failed its check. With La, Al and Y, mean shifts from the blank were 0.37 V off, where predicting no shift gives 0.29, though the three came out in the measured order. From the stack with no layer, which wasn't the check's zero, they were 0.20 V off. The measured values were interpolated or scaled from other doses, and the other elements and quantities are unchecked at this one. No measured shift was compared for Tc.", "limits": "There is no silicon channel, gate metal or fixed charge, and the layer was put at the interface by hand. The potentials have no explicit long-range electrostatics. PET-MAD's energies favour large dipoles more than r²SCAN's do, so it probably exaggerates differences between layers. The slab's free faces can set its gap. The melt's height is fixed by an assumed volume for each oxide, which the added thickness mostly repeats.", "note": "This is one small glass. Its step scatters from glass to glass by 0.6 to 1.2 V, depending on the layer, so only the mean of many is a prediction. A state's shares are as the DFT code divides it among the atoms, and another division would give other shares.", "zero_of_the_shifts": "The blank only adds HfO₂ to HfO₂, which should shift nothing, yet its vacuum step lies 0.41 ± 0.05 V from that of the stack with no layer, for an unknown cause. So the zero of these shifts is unsure by about that much, and those from the blank were mostly more negative than the measured ones.", "r2SCAN": {"vacuum_step_hafnia_less_silica_eV": -2.285, "slab_gap_eV": 1.479, "highest_filled_state_shares": {"O": 0.96, "Si": 0.04, "Hf": 0.0, "Tc": 0.0}, "lowest_empty_state_shares": {"O": 0.48, "Si": 0.0, "Hf": 0.03, "Tc": 0.49}, "threshold_shift_V": 0.411, "largest_force_left_eV_per_angstrom": 0.616, "dopants": {"Tc": {"effective_coordination_number": 3.82, "oxygen_bond_angstrom": 1.715, "share_of_its_oxygens_on_Si": 0.0, "share_of_its_oxygens_on_Hf": 0.3}}, "Si_O_Si_bridges": 48, "oxygens_on_one_Si": 0, "O_O_bonds": 0}, "structure_from_the_learned_potentials": {"cell_angstrom": [10.5, 10.5, 35.0], "elements": "O O O O Si O O Si O Si O Si O O O O O Si Si O O Si Si Si O Si O O O Si O O O Si Si O O O Si O Si O O Si O Si O O Si O O O O O Si O O O O O O Si O Si Si O O O Si O O Si O O Hf O O O O O Hf O Hf Hf O O O Hf Hf O Hf Hf O O Hf Hf O O O O O O O O O Hf O O Hf Hf O O O O O O O Hf O O O Hf Hf Hf O Hf Hf O O O Hf O O O Hf O O O Hf O Hf O Hf O Tc Tc O O O O O O O O O O O O O O O Tc Tc O O O O Tc O O O O O O O Tc O Tc O O O Tc O Tc O Tc O Tc O Tc O O O O O O O O", "tags": "111010101100111010101010011111110101000001110000000000011001110011110001112212122212112122222111111122121221212212112121112111222212211221112122111111111111111111111111111111111111111111111111111111", "positions_angstrom": [[9.157, 7.815, 16.403], [7.706, 8.391, 9.479], [9.847, 2.472, 11.896], [5.884, 2.443, 5.419], [0.717, 1.761, 11.403], [0.564, 1.267, 5.334], [7.208, 1.758, 11.886], [8.22, 1.629, 8.219], [8.661, 6.02, 9.368], [3.628, 5.34, 10.433], [4.979, 0.571, 7.185], [3.121, 4.092, 7.602], [6.516, 9.668, 11.528], [0.458, 9.39, 9.63], [0.905, 6.85, 9.49], [8.508, 2.124, 5.18], [9.083, 9.319, 11.53], [9.2, 8.319, 5.797], [1.407, 8.285, 8.911], [8.0, 7.351, 5.191], [5.761, 0.944, 9.754], [5.835, 0.018, 8.438], [7.701, 8.6, 11.091], [1.862, 1.843, 8.697], [3.276, 1.653, 5.551], [4.304, 7.814, 8.992], [8.466, 2.138, 9.709], [3.142, 4.952, 8.95], [10.149, 5.737, 11.519], [0.97, 6.573, 11.099], [7.998, 4.283, 11.277], [0.905, 8.031, 11.841], [7.012, 6.582, 7.468], [8.606, 5.763, 10.981], [3.934, 6.487, 6.089], [2.922, 8.527, 9.439], [9.583, 1.3, 7.416], [5.411, 6.386, 5.395], [4.66, 1.943, 6.369], [0.157, 7.94, 5.147], [6.974, 6.236, 5.866], [0.751, 0.215, 11.897], [3.205, 1.895, 9.638], [8.372, 2.691, 11.228], [1.915, 0.639, 7.605], [9.534, 1.0, 5.813], [1.792, 3.168, 7.734], [2.84, 7.321, 5.23], [8.152, 7.243, 8.428], [7.395, 0.229, 8.031], [2.162, 9.77, 5.344], [4.149, 7.168, 7.531], [7.429, 4.682, 5.548], [3.195, 5.057, 6.314], [1.643, 8.293, 5.727], [4.612, 1.379, 11.898], [4.62, 6.638, 10.121], [9.048, 9.944, 5.546], [7.467, 2.858, 7.461], [7.754, 7.031, 11.642], [2.376, 5.815, 11.369], [6.039, 0.76, 11.339], [4.41, 3.12, 7.458], [1.981, 0.748, 5.96], [3.568, 2.411, 11.157], [0.668, 1.802, 9.77], [5.36, 9.021, 8.802], [2.106, 2.453, 11.909], [7.337, 3.072, 5.853], [9.196, 7.953, 7.4], [1.437, 8.235, 7.324], [0.174, 9.364, 11.247], [10.2, 0.259, 25.207], [9.335, 7.179, 24.579], [2.163, 0.433, 29.425], [0.41, 6.832, 29.849], [0.902, 1.359, 22.572], [2.166, 9.68, 27.84], [7.132, 5.834, 26.223], [5.664, 9.687, 27.837], [9.162, 0.434, 29.423], [5.663, 7.16, 28.038], [5.927, 1.858, 25.267], [5.663, 0.437, 29.421], [6.301, 1.696, 23.066], [1.857, 6.59, 23.643], [5.663, 1.91, 28.031], [9.018, 5.799, 26.105], [7.414, 8.274, 28.321], [7.414, 4.391, 29.794], [5.663, 5.686, 29.426], [0.415, 3.019, 28.323], [3.914, 4.391, 29.797], [7.463, 2.865, 26.249], [5.762, 7.226, 22.743], [1.598, 10.308, 25.601], [8.151, 1.805, 17.943], [7.62, 6.604, 21.953], [3.708, 8.342, 26.209], [1.786, 3.505, 21.125], [0.413, 4.389, 29.794], [9.164, 7.155, 28.028], [4.941, 0.178, 25.195], [7.416, 6.834, 29.848], [7.452, 8.566, 26.255], [7.414, 3.024, 28.32], [2.163, 7.152, 28.035], [0.691, 8.374, 26.234], [3.912, 8.272, 28.325], [5.011, 3.537, 22.465], [7.414, 9.642, 29.796], [0.412, 9.639, 29.791], [5.883, 3.775, 24.335], [2.163, 1.902, 28.033], [6.868, 8.722, 23.832], [7.709, 0.677, 25.082], [3.911, 6.832, 29.853], [8.641, 9.229, 24.799], [9.164, 1.905, 28.033], [3.375, 5.474, 25.828], [4.231, 3.069, 26.193], [2.233, 3.639, 25.507], [3.913, 3.023, 28.322], [2.167, 7.085, 25.556], [0.375, 2.912, 26.265], [9.209, 2.258, 25.35], [2.163, 5.683, 29.426], [5.663, 4.438, 27.839], [3.912, 1.582, 29.849], [3.914, 9.641, 29.798], [5.352, 5.054, 25.777], [7.412, 1.584, 29.846], [9.161, 9.683, 27.838], [3.574, 1.798, 22.205], [5.576, 8.862, 25.513], [9.164, 4.432, 27.837], [0.413, 1.581, 29.852], [9.815, 4.831, 21.755], [0.081, 5.62, 23.635], [0.024, 7.357, 22.168], [9.163, 5.685, 29.42], [4.988, 3.137, 20.445], [0.414, 8.269, 28.32], [2.165, 4.431, 27.841], [8.188, 5.119, 21.21], [2.031, 2.607, 22.515], [6.527, 7.006, 16.488], [10.174, 3.092, 19.26], [5.798, 10.058, 14.269], [3.308, 5.613, 18.404], [4.186, 3.949, 11.099], [3.025, 2.581, 18.432], [5.04, 5.494, 22.219], [0.078, 0.573, 18.238], [5.353, 1.112, 18.464], [6.157, 0.111, 21.081], [0.087, 5.097, 14.632], [2.256, 1.557, 25.093], [4.476, 9.007, 22.715], [7.132, 9.798, 16.82], [1.005, 3.753, 23.748], [2.863, 8.79, 16.783], [7.931, 1.172, 22.416], [10.313, 2.754, 16.346], [3.599, 10.036, 20.12], [0.727, 5.584, 25.697], [6.173, 1.846, 15.71], [6.836, 0.359, 15.323], [2.596, 9.962, 15.612], [9.138, 4.402, 24.705], [9.021, 2.241, 23.271], [2.691, 7.594, 21.348], [2.901, 4.245, 16.045], [7.796, 7.83, 18.803], [2.579, 7.097, 16.068], [7.663, 8.057, 17.14], [8.324, 0.588, 14.572], [4.875, 9.498, 21.055], [3.34, 3.682, 23.643], [7.193, 3.864, 21.812], [8.506, 5.004, 16.462], [4.691, 2.641, 18.745], [8.072, 5.162, 19.55], [2.376, 5.506, 17.01], [1.801, 8.98, 18.066], [9.815, 2.046, 17.993], [5.428, 3.742, 17.709], [1.503, 8.28, 22.32], [8.236, 1.547, 20.828], [9.455, 4.118, 15.399], [5.25, 6.894, 24.634], [4.443, 8.908, 17.355], [8.658, 10.121, 22.727], [0.765, 5.257, 17.45], [1.111, 9.674, 21.491], [1.934, 9.069, 23.997], [8.441, 3.455, 14.239], [5.552, 7.972, 20.583]]}, "structure_after_r2SCAN": {"cell_angstrom": [10.5, 10.5, 35.0], "elements": "O O O O Si O O Si O Si O Si O O O O O Si Si O O Si Si Si O Si O O O Si O O O Si Si O O O Si O Si O O Si O Si O O Si O O O O O Si O O O O O O Si O Si Si O O O Si O O Si O O Hf O O O O O Hf O Hf Hf O O O Hf Hf O Hf Hf O O Hf Hf O O O O O O O O O Hf O O Hf Hf O O O O O O O Hf O O O Hf Hf Hf O Hf Hf O O O Hf O O O Hf O O O Hf O Hf O Hf O Tc Tc O O O O O O O O O O O O O O O Tc Tc O O O O Tc O O O O O O O Tc O Tc O O O Tc O Tc O Tc O Tc O Tc O O O O O O O O", "tags": "111010101100111010101010011111110101000001110000000000011001110011110001112212122212112122222111111122121221212212112121112111222212211221112122111111111111111111111111111111111111111111111111111111", "positions_angstrom": [[9.589, 9.245, 17.121], [7.697, 8.388, 9.483], [9.842, 2.477, 11.902], [5.884, 2.443, 5.419], [0.715, 1.763, 11.408], [0.564, 1.267, 5.334], [7.211, 1.778, 11.888], [8.22, 1.629, 8.219], [8.672, 6.032, 9.375], [3.627, 5.341, 10.429], [4.979, 0.571, 7.185], [3.121, 4.092, 7.602], [6.517, 9.675, 11.553], [0.46, 9.4, 9.622], [0.9, 6.859, 9.49], [8.508, 2.124, 5.18], [9.082, 9.334, 11.521], [9.2, 8.319, 5.797], [1.408, 8.29, 8.908], [8.0, 7.351, 5.191], [5.769, 0.94, 9.76], [5.835, 0.018, 8.438], [7.701, 8.605, 11.093], [1.862, 1.843, 8.697], [3.276, 1.653, 5.551], [4.303, 7.814, 8.991], [8.476, 2.127, 9.708], [3.129, 4.95, 8.952], [10.156, 5.747, 11.527], [0.974, 6.585, 11.097], [8.003, 4.286, 11.257], [0.902, 8.046, 11.832], [7.012, 6.582, 7.468], [8.613, 5.77, 10.985], [3.934, 6.487, 6.089], [2.921, 8.522, 9.448], [9.583, 1.3, 7.416], [5.411, 6.386, 5.395], [4.66, 1.943, 6.369], [0.157, 7.94, 5.147], [6.974, 6.236, 5.866], [0.749, 0.218, 11.912], [3.203, 1.892, 9.643], [8.378, 2.698, 11.212], [1.915, 0.639, 7.605], [9.534, 1.0, 5.813], [1.792, 3.168, 7.734], [2.84, 7.321, 5.23], [8.152, 7.243, 8.428], [7.395, 0.229, 8.031], [2.162, 9.77, 5.344], [4.149, 7.168, 7.531], [7.429, 4.682, 5.548], [3.195, 5.057, 6.314], [1.643, 8.293, 5.727], [4.611, 1.381, 11.902], [4.623, 6.634, 10.116], [9.048, 9.944, 5.546], [7.467, 2.858, 7.461], [7.769, 7.04, 11.652], [2.377, 5.823, 11.367], [6.044, 0.768, 11.345], [4.41, 3.12, 7.458], [1.981, 0.748, 5.96], [3.565, 2.415, 11.156], [0.672, 1.799, 9.777], [5.355, 9.024, 8.807], [2.106, 2.453, 11.915], [7.337, 3.072, 5.853], [9.196, 7.953, 7.4], [1.437, 8.235, 7.324], [0.172, 9.376, 11.234], [10.35, 1.322, 25.472], [9.436, 8.255, 24.85], [2.311, 1.51, 29.675], [0.559, 7.909, 30.099], [1.113, 2.826, 22.305], [2.315, 10.757, 28.09], [7.251, 6.928, 26.449], [5.812, 10.764, 28.087], [9.31, 1.512, 29.673], [5.812, 8.237, 28.288], [6.088, 2.956, 25.4], [5.811, 1.514, 29.671], [6.472, 2.721, 23.171], [2.01, 7.722, 23.95], [5.811, 2.987, 28.281], [9.146, 6.852, 26.363], [7.562, 9.351, 28.571], [7.562, 5.469, 30.044], [5.811, 6.764, 29.676], [0.563, 4.097, 28.573], [4.063, 5.468, 30.047], [7.594, 3.901, 26.48], [5.868, 8.415, 22.959], [1.747, 11.323, 25.884], [8.088, 3.421, 17.773], [7.762, 7.733, 22.25], [3.836, 9.43, 26.461], [1.927, 5.31, 21.319], [0.561, 5.467, 30.044], [9.312, 8.232, 28.278], [5.165, 1.242, 25.42], [7.564, 7.911, 30.098], [7.615, 9.701, 26.51], [7.562, 4.101, 28.57], [2.311, 8.23, 28.285], [0.839, 9.444, 26.473], [4.06, 9.349, 28.575], [5.266, 4.707, 22.51], [7.562, 10.719, 30.046], [0.56, 10.716, 30.041], [6.072, 4.862, 24.47], [2.312, 2.98, 28.283], [7.006, 9.804, 24.094], [7.898, 1.83, 25.101], [4.059, 7.91, 30.103], [8.82, 10.27, 25.042], [9.313, 2.983, 28.283], [3.528, 6.465, 26.029], [4.455, 4.117, 26.392], [2.447, 4.56, 25.674], [4.061, 4.1, 28.572], [2.339, 8.078, 25.872], [0.561, 3.982, 26.492], [9.377, 3.362, 25.603], [2.311, 6.76, 29.676], [5.811, 5.515, 28.089], [4.061, 2.66, 30.099], [4.063, 10.718, 30.048], [5.513, 6.101, 25.952], [7.56, 2.661, 30.096], [9.309, 10.76, 28.088], [3.722, 3.314, 21.798], [5.73, 9.92, 25.781], [9.312, 5.509, 28.087], [0.561, 2.658, 30.102], [9.978, 6.021, 22.028], [0.263, 6.767, 23.909], [0.142, 8.518, 22.501], [9.311, 6.763, 29.67], [5.408, 4.686, 20.445], [0.562, 9.346, 28.57], [2.314, 5.509, 28.092], [8.372, 6.307, 21.455], [2.228, 4.071, 22.421], [7.073, 8.366, 17.672], [10.34, 3.996, 19.239], [6.334, 10.842, 14.479], [3.592, 7.31, 18.164], [4.184, 3.948, 11.097], [3.188, 4.431, 18.605], [5.202, 6.645, 22.45], [-0.333, 1.624, 17.831], [5.217, 2.568, 18.518], [6.067, 1.31, 20.878], [0.651, 6.311, 14.515], [2.453, 2.555, 25.412], [4.672, 10.211, 22.787], [7.338, 11.12, 17.217], [1.271, 4.934, 23.944], [2.625, 10.273, 16.686], [8.183, 2.218, 22.769], [10.455, 4.068, 16.302], [3.623, 10.891, 20.118], [0.807, 6.718, 25.983], [5.874, 2.742, 15.724], [6.955, 1.463, 15.584], [1.958, 11.455, 15.688], [9.307, 5.45, 24.969], [9.3, 3.347, 23.484], [2.834, 8.684, 21.664], [3.347, 5.821, 15.856], [8.444, 9.789, 19.553], [2.445, 8.576, 15.922], [8.153, 9.609, 17.911], [8.432, 2.018, 15.003], [4.966, 10.546, 21.053], [3.594, 4.574, 23.804], [7.446, 4.979, 22.005], [8.919, 6.567, 16.119], [4.868, 4.204, 18.788], [8.324, 6.42, 19.798], [2.607, 6.952, 16.843], [1.811, 10.258, 18.151], [9.769, 3.266, 17.826], [5.682, 5.138, 17.654], [1.634, 9.44, 22.568], [8.366, 2.475, 21.142], [9.862, 5.499, 15.238], [5.361, 7.994, 24.85], [4.265, 10.586, 16.949], [8.883, 11.14, 22.994], [1.088, 6.42, 17.368], [1.244, 10.798, 21.688], [2.09, 10.242, 24.188], [8.9, 4.852, 14.031], [5.776, 9.034, 20.736]]}, "run_times": ["melt and quench of 2 cells with the learned potential PET-MAD, 64 runs (198 atoms): 2,517 to 8,341 s each on 4 vCPUs (AMD EPYC, Intel Xeon).", "r²SCAN relaxation, 91 runs (198 atoms): 390 to 1,770 s each on 16 vCPUs (AMD EPYC, Intel Xeon).", "HSE06 single point (198 atoms): 1,706 s on 16 vCPUs (AMD EPYC).", "r²SCAN relaxation, 2 runs (198 atoms): 1,779 to 1,845 s each on 16 vCPUs (AMD EPYC, Intel Xeon)."]}